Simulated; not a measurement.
{"formula": "SrC8", "space_group": "Fddd", "property": "optical response and colour of a metal", "method": {"name": "r²SCAN", "program": "dft", "known_error": "In our tests on 21 metals, its reflectance near 633 nm missed the measured one by 4 percentage points in the median, but by 19 to 28 in copper, TiN and AuAl₂, and in an earlier test by 38 in VN."}, "notes": ["The spectrum is that of independent particles, without local fields or spin–orbit coupling. The free electrons' damping isn't calculated, but taken as 0.1 eV. The transitions between bands are smeared by 0.1 eV, and their lifetimes, which would smooth peaks and dips, are left out.", "A reflectance is a flat surface's at normal incidence, and the colour is that of its mirror reflection in daylight. They and ε are means over polarisations. The film is free-standing and has that mean ε, and the sunlight is AM1.5G. The sphere is far smaller than the wavelength, and a value for a range is a mean over photon energy.", "The lowest plasmon is taken as the first energy at which ε₁ rises through zero with an ε₂ under 2, or under 5 if that zero is sharp. The strongest peak of energy loss can lie far higher."], "values": {"unscreened_plasma_energy_of_free_electrons_eV": 4.91, "least_unscreened_plasma_energy_over_polarisations_eV": 1.72, "polarisation_of_plasmon_and_onset": "along a", "lowest_plasmon_eV": 3.46, "interband_onset_eV": null, "width_of_clear_window_above_plasmon_eV": 0.44, "reflectance_percent": {"450 nm": 54, "550 nm": 60, "633 nm": 62, "650 nm": 63}, "permittivity_at_633_nm": {"ε1": -6.1, "ε2": 2.9}, "interband_ε2": {"0.5 eV": 27, "0.75 eV": 11, "1 eV": 7.4, "1.25 eV": 4.7, "1.5 eV": 4.5, "2 eV": 2.5, "3 eV": 0.92, "5 eV": 3.0}, "plasmonic_quality_−ε1/ε2_at_633_nm": 2.1, "colour_CIELAB": {"L*": 82, "a*": 0, "b*": 5, "C*": 5}, "sunlight_absorbed_by_an_opaque_piece_percent": 35, "daylight_through_a_10_nm_film_percent": 75, "width_of_hyperbolic_range_eV": 0.87, "absorption_of_a_small_sphere_in_water_um2_per_um3": {"400 to 700 nm": 66, "700 to 1350 nm": 8.8}, "mean_interband_ε2_from_800_to_2500_nm": 9.0}, "structure": {"origin_choice": 2, "cell": {"a": 4.975, "b": 8.622, "c": 19.15}, "sites": [["Sr", "8a", 0.125, 0.125, 0.125], ["C", "32h", 0.1243, 0.2914, 0.7474], ["C", "32h", 0.1244, 0.2918, 1]], "relaxed_in": "r²SCAN", "starting_structure": "a calculated one from the Open Quantum Materials Database"}, "ground_state": {"method": "r²SCAN", "program": "dft", "energy_above_hull_meV_per_atom": 2, "magnetic_order": "none"}, "notes_on_the_results": {"notes": ["The free electrons' plasma energy is 4.91 eV (5.9 along a, 5.9 along b and 1.7 along c). The plasmon is given for light polarised along a, where the crystal conducts best. With the transitions between bands, the lowest plasmon lies at 3.46 eV, where that polarisation's ε₁ rises through zero and ε₂, with the free electrons' part, is 0.47. By axis, the lowest plasmons are: 3.46 eV along a, 3.44 eV along b and none under 8 eV (a zero at 1.27 eV is too damped) along c.", "Up to 8 eV, the mean ε₂ of the transitions between bands has a local peak of 3.0 at 5.0 eV. For light polarised along a, the ε₂ of the transitions between bands is already over 1 at 0.3 eV, the lowest energy that is looked at, so no onset is given. But it falls under 1 higher up. Counting only energies below 5 eV, it stays there longest from 2.56 eV, and that stretch ends at 3.90 eV. It stays under 1 from the plasmon up to 3.90 eV, which is a clear window of 0.44 eV.", "At 633 nm, by axis, ε is −9.9 + 2.9i along a, −9.6 + 2.9i along b and 1.0 + 2.9i along c. Depending on the polarisation, it reflects 85% along a, 85% along b and 17% along c, a contrast of 68 points.", "Between 0.5 and 5 eV, a small sphere of it in water absorbs with its most prominent peak at 2.70 eV, where its cross-section for each volume is 193 μm² per μm³ and ε is −3.5 + 1.0i for the polarisation that absorbs most. The sphere's plasmon needs ε₁ near −3.5 and a small ε₂.", "From 2.45 eV to 3.32 eV the crystal is hyperbolic: ε₁ is negative for one polarisation and positive for another, and in both larger in size than ε₂. The loss matters least at 2.96 eV, where ε is −2.1 + 0.78i along a, −2.0 + 0.78i along b and 2.8 + 1.5i along c. Its lower end is set by the positive ε₁, and just beyond it ε is 1.8 + 1.8i along c. Its upper end is set by the negative ε₁, and just beyond it ε is −0.53 + 0.53i along a."]}, "run_times": {"this_property": ["r²SCAN single point with independent-particle optics (18 atoms, 320 k-points, 160-point k-mesh for the optics, 122 bands, k·p interpolation between the k-points): 33 s on 16 vCPUs (AMD EPYC)."]}}